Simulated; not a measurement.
{"formula": "Pd2As", "space_group": "Amm2", "property": "Bader charges", "method": {"name": "r²SCAN, with Bader's analysis of the density", "program": "our DFT code", "known_error": "In our tests on over 100 crystals, our DFT code's and VASP's mean charges of an element differed by 0.01 e in the median, and by about 0.3 e at most, in perchlorates, where our DFT code's match a calculation with all the electrons."}, "notes": ["A Bader charge is not an oxidation state: in a salt it's usually smaller, and in an alloy it also counts how the atoms share the space.", "Our own script averages the atoms' charges, and gives any maximum of the density on a bond between two like atoms of a non-metal or metalloid to those atoms.", "Electrons between the atoms, as in an electride, count as an atom's unless the density has a maximum there."], "caution": "The crystal's structure or ground state is in some doubt; see the notes after the results.", "structure": {"cell": {"a": 3.072, "b": 3.812, "c": 8.155}, "sites": [["Pd", "2a", 0, 0, 0], ["Pd", "2b", 0.5, 0, 0.3047], ["As", "2a", 0, 0, 0.6959]], "relaxed_in": "r²SCAN", "starting_structure": "a calculated one from the Alexandria database"}, "values": {"mean_charges_e": {"Pd": -0.07, "As": 0.14}, "mean_basin_volumes_Å3": {"Pd": 16.2, "As": 15.3}}, "ground_state": {"method": "r²SCAN", "program": "our DFT code", "energy_above_hull_meV_per_atom": 62, "magnetic_order": "none"}, "notes_on_the_results": {"notes": ["The remaining notes are on the crystal's structure and ground state.", "Another structure of this formula, a measured one (COD 9012381) in space group Cmc2_1, lies 60 meV per atom below the crystal."]}, "run_times": {"this_property": ["Our DFT code, r²SCAN single point with Bader charges (3 atoms, 4,320 k-points): 71 s on 4 vCPUs (Intel Xeon)."]}}